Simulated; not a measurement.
{"property": "the formation energy of a kink in a step, from a kinked vicinal face", "crystal": "fcc Cu", "terrace": "(111)", "step": "the A step (close-packed, with a square microfacet)", "kinked_faces": "(15 13 23)", "series": ["Kinks in the A step (close-packed, with a square microfacet) on Cu(111), by the kinks' spacing", "Kinks every 4.5 periods in the A step (close-packed, with a square microfacet) between the (111) terraces of fcc crystals, by the crystal"], "method": "Plane-wave PAW DFT in VASP 6.6.1, in r²SCAN+rVV10, PBEsol, RPBE and LDA, with the dataset Cu (made for PBE), a cutoff of 400 eV and 0.3 eV of first-order Methfessel–Paxton smearing, from which the energies are extrapolated to none. In rVV10, b is 11.95. PBEsol relaxed the atoms, keeping their symmetry, until no force passed 0.009 eV/Å, with rough real-space projectors and at least 8 k-points in the whole zone. Each method's energy is a single point on that structure, stretched to the method's own bulk lattice, on at least 77 k-points in PBEsol and as dense a mesh in the others. Each slab's energy includes a small correction for the truncation of its Ewald sum. The runs have no spin. There is no spin–orbit, zero-point or thermal term. No reconstruction was tried, though some real faces and edges have one.", "definitions": "At a kink a step moves sideways by one row of atoms. Its energy is that of a vicinal face with regularly kinked steps, less that of its terraces, from flat slabs, and less that of the same length of straight step, from a vicinal face with nearly the same terraces' width and thickness. It includes the kinks' interaction at this spacing. The distance between thermal kinks is an estimate for independent single kinks with no vibrational entropy: a × (1 + exp(ε/kT)/2), where a is the spacing of the edge's atoms and ε is the kink's energy. Each slab was cut from the bulk crystal with a centre of inversion, so that its two faces are alike, and no atom is held. Lengths are in Å, and atoms are listed from the outermost in. Neighbours are those within 3.03 Å as cut. An atom's move and the mean change in its distances to them are from the slab as cut. Its d centre is the mean energy of its filled d states, relative to the Fermi level.", "kink_energy_meV": {"r²SCAN+rVV10": 135, "PBEsol": 137, "RPBE": 110, "LDA": 149}, "changes_in_PBEsol's_kink_energy_in_numerical_checks": {"slabs about 12.5 Å thick in place of 18": "-2 meV (1%)", "a k-mesh about 1.25 times as coarse each way": "+9 meV (6%)"}, "mean_distance_between_thermal_kinks_nm": {"25 °C": {"r²SCAN+rVV10": 25.0, "PBEsol": 27.0, "RPBE": 9.4, "LDA": 43.0}, "200 °C": {"r²SCAN+rVV10": 3.7, "PBEsol": 3.9, "RPBE": 2.1, "LDA": 5.2}, "400 °C": {"r²SCAN+rVV10": 1.6, "PBEsol": 1.6, "RPBE": 1.1, "LDA": 1.9}}, "straight_step's_energy_at_this_thickness_meV_per_period": {"r²SCAN+rVV10": 331, "PBEsol": 317, "RPBE": 236, "LDA": 338}, "in_PBEsol": {"kinked_slabs": [{"kinks'_spacing_ang": 11.4, "terraces'_mean_width_ang": 8.3, "missing_neighbours_per_kink_beyond_the_straight_step's": 1.0, "fall_in_the_kink's_energy_by_relaxation_meV": 19, "face": "(15 13 23)", "atoms": {"Cu": 148}, "thickness_in_the_terrace's_layers": 8.7, "cell_ang": [[11.567, 0.0, 0.0], [0.275, 8.367, 0.0], [0.0, 0.0, 29.3]], "upper_face's_atoms_that_lack_neighbours": ["Cu at 1.81 0.44 23.13; 6 neighbours; moved by +0.02 -0.07 -0.16; bonds -2.9%; d centre -2.34 eV", "Cu at 4.25 -0.02 23.03; 7 neighbours; moved by -0.01 -0.07 -0.14; bonds -2.1%; d centre -2.43 eV", "Cu at 7.00 7.89 22.92; 7 neighbours; moved by -0.03 -0.06 -0.13; bonds -2.0%; d centre -2.43 eV", "Cu at 9.47 7.45 22.81; 7 neighbours; moved by -0.03 -0.05 -0.13; bonds -1.9%; d centre -2.42 eV", "Cu at 0.40 7.02 22.73; 8 neighbours; moved by -0.01 -0.01 -0.09; bonds -1.1%; d centre -2.51 eV", "Cu at 2.88 6.54 22.65; 9 neighbours; moved by -0.01 -0.02 -0.04; bonds -0.8%; d centre -2.61 eV", "Cu at 5.36 6.08 22.54; 9 neighbours; moved by -0.01 -0.02 -0.04; bonds -0.8%; d centre -2.61 eV", "Cu at 7.84 5.63 22.42; 9 neighbours; moved by -0.01 -0.01 -0.04; bonds -0.8%; d centre -2.60 eV", "Cu at 10.33 5.18 22.31; 9 neighbours; moved by +0.00 +0.00 -0.04; bonds -0.7%; d centre -2.61 eV", "Cu at 1.24 4.73 22.20; 9 neighbours; moved by +0.00 +0.01 -0.03; bonds -0.7%; d centre -2.59 eV", "Cu at 3.71 4.27 22.08; 9 neighbours; moved by -0.01 +0.02 -0.03; bonds -0.8%; d centre -2.60 eV", "Cu at 6.19 3.81 21.97; 9 neighbours; moved by +0.00 +0.02 -0.02; bonds -0.7%; d centre -2.59 eV", "Cu at 8.67 3.36 21.86; 9 neighbours; moved by +0.00 +0.03 -0.01; bonds -0.7%; d centre -2.59 eV", "Cu at 11.15 2.90 21.77; 9 neighbours; moved by +0.00 +0.03 +0.01; bonds -0.5%; d centre -2.57 eV", "Cu at 2.06 2.43 21.68; 10 neighbours; moved by -0.01 +0.03 +0.04; bonds -0.1%; d centre -2.68 eV", "Cu at 4.54 1.97 21.58; 10 neighbours; moved by +0.00 +0.03 +0.05; bonds +0.1%; d centre -2.66 eV", "Cu at 7.02 1.51 21.46; 10 neighbours; moved by +0.00 +0.03 +0.06; bonds +0.1%; d centre -2.67 eV", "Cu at 9.48 1.06 21.35; 10 neighbours; moved by -0.02 +0.04 +0.06; bonds +0.0%; d centre -2.67 eV", "Cu at 0.36 0.61 21.20; 11 neighbours; moved by -0.05 +0.05 +0.03; bonds -0.3%; d centre -2.82 eV"]}], "straight_slab": {"terraces'_width_ang": 8.0, "face": "(335)", "atoms": {"Cu": 32}, "thickness_in_the_terrace's_layers": 8.7, "cell_ang": [[2.524, 0.0, 0.0], [1.262, 8.276, 0.0], [0.0, 0.0, 28.9]], "upper_face's_atoms_that_lack_neighbours": ["Cu at 1.89 7.92 22.77; 7 neighbours; moved by +0.00 -0.06 -0.12; bonds -1.9%; d centre -2.42 eV", "Cu at 3.16 5.85 22.31; 9 neighbours; moved by +0.00 -0.02 -0.04; bonds -0.8%; d centre -2.61 eV", "Cu at 1.89 3.77 21.79; 9 neighbours; moved by +0.00 +0.01 -0.01; bonds -0.8%; d centre -2.59 eV", "Cu at 0.63 1.66 21.31; 10 neighbours; moved by +0.00 +0.03 +0.06; bonds +0.1%; d centre -2.67 eV"]}}, "bulk_lattices_ang": {"r²SCAN+rVV10": {"a": 3.571}, "PBEsol": {"a": 3.57}, "RPBE": {"a": 3.677}, "LDA": {"a": 3.528}}, "run_times": ["r²SCAN+rVV10 fit of a bulk lattice, in VASP (1 atoms): 269 s on 16 vCPUs (AMD EPYC).", "PBEsol fit of a bulk lattice, in VASP (1 atoms): 50 s on 16 vCPUs (AMD EPYC).", "RPBE fit of a bulk lattice, in VASP (1 atoms): 55 s on 16 vCPUs (AMD EPYC).", "LDA fit of a bulk lattice, in VASP (1 atoms): 34 s on 16 vCPUs (AMD EPYC).", "PBEsol relaxation of a slab, in VASP, 3 runs (32 to 148 atoms): 290 to 6,426 s each on 32 vCPUs (AMD EPYC, Intel Xeon).", "r²SCAN+rVV10 single point of a slab, in VASP, 2 runs (32 to 148 atoms): 3,211 to 63,316 s each on 32 vCPUs (AMD EPYC).", "PBEsol relaxation of a slab, in VASP, 11 runs (4 to 22 atoms): 52 to 873 s each on 16 vCPUs (AMD EPYC, Intel Xeon).", "r²SCAN+rVV10 single point of a slab, in VASP, 10 runs (4 to 13 atoms): 138 to 661 s each on 16 vCPUs (AMD EPYC, Intel Xeon).", "single point of a slab in VASP, with no result as it ran out of memory: 20,348 s on 32 vCPUs (AMD EPYC).", "PBEsol single point of a slab, in VASP, 5 runs (32 to 148 atoms): 774 to 35,786 s each on 32 vCPUs (AMD EPYC, Intel Xeon).", "PBEsol single point of a slab, in VASP, 11 runs (4 to 22 atoms): 44 to 1,165 s each on 16 vCPUs (AMD EPYC, Intel Xeon).", "RPBE single point of a slab, in VASP, 2 runs (32 to 148 atoms): 946 to 45,620 s each on 32 vCPUs (AMD EPYC, Intel Xeon).", "RPBE single point of a slab, in VASP, 10 runs (4 to 13 atoms): 45 to 413 s each on 16 vCPUs (AMD EPYC, Intel Xeon).", "LDA single point of a slab, in VASP, 2 runs (32 to 148 atoms): 1,561 to 22,283 s each on 32 vCPUs (AMD EPYC).", "LDA single point of a slab, in VASP, 10 runs (4 to 13 atoms): 38 to 323 s each on 16 vCPUs (AMD EPYC, Intel Xeon)."]}